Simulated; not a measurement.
{"formula": "Ti4GeSi3", "space_group": "P2_1/m", "property": "phonon-limited electrical resistivity", "method": {"name": "Harmonic phonons and their coupling to the electrons by linear response in r²SCAN, without spin–orbit coupling, and then the Boltzmann equation, whose result our own script scales to the converged plasma energy", "program": "dft", "known_error": "In our tests it gave 0.35 to 1.6 times the measured resistivities of 37 compounds, and typically 0.85 times."}, "notes": ["The resistivity is the ordered model's. Scattering by disorder is left out, and can far outweigh the phonons', so the disordered alloy's may be many times higher.", "The mesh of phonons stands for a supercell 12 Å wide. The electrons' smearing of 0.4 eV, with which the phonons were calculated, can hide a weak charge-density wave.", "The resistivity that is given without an axis is the inverse of the conductivity's mean over directions, the mean free path is a mean too, and the plasma energy a root mean square.", "In our tests on 20 superconductors, λ in r²SCAN was typically 1.5 times the value inferred from experiment."], "caution": "Some of these results are doubtful; see the notes after them.", "structure": {"cell": {"a": 5.018, "b": 3.649, "c": 13.133, "beta": 90.07}, "sites": [["Ti", "2e", 0.1252, 0.25, 0.0842], ["Ti", "2e", 0.1288, 0.25, 0.5871], ["Ti", "2e", 0.3662, 0.25, 0.8399], ["Ti", "2e", 0.3715, 0.25, 0.3413], ["Ge", "2e", 0.847, 0.25, 0.7737], ["Si", "2e", 0.6423, 0.25, 0.0223], ["Si", "2e", 0.6446, 0.25, 0.5214], ["Si", "2e", 0.8465, 0.25, 0.2735]], "relaxed_in": "r²SCAN", "starting_structure": "an ordered model of a disordered alloy, made by putting other elements into a structure from the Materials Project or the Crystallography Open Database and relaxing it with the learned potential PET-OMat"}, "values": {"resistivity_300K_microohm_cm": 25, "principal_resistivity_300K_microohm_cm": [24, 25, 26], "directions_of_principal_resistivity": ["along b", "at 34° to a", "at 34° to c"], "resistivity_rise_300K_percent_per_K": 0.41, "resistivity_77K_microohm_cm": 2.1, "resistivity_of_8nm_wire_along_best_of_three_axes_300K_microohm_cm": 61, "current_weighted_mean_free_path_300K_nm": 15, "drude_lifetime_300K_fs": 38, "electronic_thermal_conductivity_by_wiedemann_franz_300K_W_per_m_K": 29, "plasma_energy_eV": 2.3, "principal_plasma_energy_eV": [2.2, 2.3, 2.3], "directions_of_principal_plasma_energy": ["at 41° to a", "at 41° to c", "along b"], "root_mean_square_fermi_speed_1e6_m_per_s": 0.36, "states_of_both_spins_at_fermi_level_per_eV_per_atom": 0.23, "electron_phonon_coupling_lambda": 0.12, "transport_electron_phonon_coupling": 0.12, "phonon_energy_below_which_half_of_the_transport_coupling_lies_meV": 29, "phonon_energy_below_which_half_of_the_resistivity_at_77K_lies_meV": 22}, "ground_state": {"method": "r²SCAN", "program": "dft", "energy_above_hull_meV_per_atom": 14, "magnetic_order": "none"}, "notes_on_the_results": {"notes": ["The ground state is a semimetal, whose bands overlap by under 0.5 eV, so the values depend strongly on where the functional puts the bands' edges. Two such crystals that we compared with measurements got only about a third of their measured resistivities.", "In μΩ cm, the resistivity is 1207 times the transport coupling, λ_tr, over the square of the plasma energy in eV, times 0.88 for how fully 300 K excites the phonons, and times 0.97 for the rest: the current favours the states that scatter least, and the bands change within kT of the Fermi level. The rise with temperature and the value at 77 K are by Ziman's formula, which at 77 K lay 10 to 80% above the full Boltzmann equation in our tests.", "The wire is a square one along b, the best of three directions at right angles, whose walls scatter every electron diffusely. Wires in other directions may differ: in our two tests on cubic metals, they gave up to 7% more in NiAl, and about twice as much in ReO₃.", "The mean free path isn't scaled to the converged plasma energy, and its convergence with the mesh for the Fermi surface wasn't checked. With an eighth of the points on the mesh for the Fermi surface, the resistivity comes out 5% lower, and changes by up to 6% along single directions, and the wire's differs by 7%. That is usually mostly the coarser mesh's own error, and no error bar. The full mesh's density of states is within 3% of the converged one. The phonons' own mesh wasn't refined. The phonons were calculated directly at only some of the wavevectors that would double the primitive cell, so an instability there could be missed. They are only interpolated at q = (0, 0, 0.5), q = (0, 0.5, 0.5), q = (0.5, 0, −0.5) and q = (0.5, 0.5, −0.5) in the reciprocal axes of the cell that is given."]}, "run_times": {"this_property": ["r²SCAN single point (16 atoms, 40 k-points): 8 s on 4 vCPUs (AMD EPYC).", "r²SCAN single point (16 atoms, 360 k-points): 13 s on 16 vCPUs (AMD EPYC).", "r²SCAN relaxation (16 atoms, 160 k-points, 2 steps): 7 s on 16 vCPUs (AMD EPYC).", "r²SCAN DFPT electron–phonon coupling with its ground state, Boltzmann resistivity and Eliashberg equations (16 atoms, 216 k-points, 8-point q-mesh, 4,096-point fine k- and q-mesh): 3.1 h on 60 vCPUs (AMD EPYC).", "Together these used 188 vCPU-hours."]}}